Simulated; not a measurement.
{"formula": "BaPtAs2", "space_group": "Cmcm", "property": "orbital make-up of the electronic states", "method": {"name": "r²SCAN, with Löwdin's projections of the states", "program": "our DFT code", "known_error": "In our tests on 61 crystals, our DFT code and VASP agreed within 0.05 eV on a centre and 1 point on a share nine times in ten, but another choice of orbitals often changes a share by 10 to 60% of itself, and typically moves a centre by 0.1 eV, or by 0.3 for an early metal's d and 0.7 for a metal's p."}, "notes": ["Our DFT code projects the states on free atoms' orbitals, made orthogonal by Löwdin's method, and our own script averages over energy, so counts and shares are approximate.", "A shell's centre is the mean energy of the middle 80% of its filled states, over all its element's atoms, and its marks are the means around their 10% and 90% points. Its count includes its share of the bonds, so a formally empty shell has one too.", "Energies are from the Fermi level, and states are counted down to −12 eV, or −17 for Ba 5p, As 4s and As 4p. A shell may have gaps between its marks, so its centre is a mean and needn't be a level. Weight in a distant band can pull a mark far out, and the centre too.", "Densities of states are of both spins, and are converged to about 5%, except beside narrow peaks and in dips. Those at the Fermi level are averaged over about 0.1 eV, so beside a steep edge they take in its tail.", "The rest of the states lies in shells that aren't named, such as most elements' outer s, or in no orbital, as between the atoms. Most metals' empty p shells aren't projected on, so their neighbours' counts and shares take in part of that weight.", "The empty d shell of Ba is projected on for the shares, and not for the counts.", "The d shell of Ba is wide enough to take in part of the neighbours' states, so its weight at the Fermi level can be too high.", "These states are calculated without spin–orbit coupling, which would split Ba 5p and Pt 5d."], "structure": {"cell": {"a": 4.708, "b": 17.192, "c": 4.647}, "sites": [["Ba", "4c", 0, 0.1049, 0.25], ["Pt", "4c", 0, 0.3114, 0.25], ["As", "4c", 0, 0.4612, 0.25], ["As", "4c", 0, 0.7495, 0.25]], "relaxed_in": "r²SCAN", "starting_structure": "a calculated one from the Materials Project"}, "values": {"filled_shells": {"Ba 5p": {"electrons_per_atom": 6.0, "centre_eV": -13.38, "lower_mark_eV": -13.9, "upper_mark_eV": -12.0}, "Pt 5d": {"electrons_per_atom": 9.0, "centre_eV": -3.63, "lower_mark_eV": -5.4, "upper_mark_eV": -1.6}, "As 4s": {"electrons_per_atom": 1.8, "centre_eV": -11.02, "lower_mark_eV": -13.3, "upper_mark_eV": -5.1}, "As 4p": {"electrons_per_atom": 3.8, "centre_eV": -3.33, "lower_mark_eV": -6.9, "upper_mark_eV": -0.7}}, "states_at_the_fermi_level_per_eV_per_atom": 0.32, "mean_states_per_eV_per_atom_in_ranges_from_the_fermi_level": {"−1.5 to 0 eV": 0.52, "−0.3 to 0 eV": 0.36, "0 to 0.3 eV": 0.28, "0 to 1.5 eV": 0.32}, "shares_at_the_fermi_level_percent": {"As 4p": 52, "Pt 5d": 23, "Ba 5d": 13, "As 4s": 5, "the rest": 7}, "states_at_the_fermi_level_per_eV_per_atom_of_its_element": {"Ba 5d": 0.16, "Pt 5d": 0.29, "As 4s": 0.035, "As 4p": 0.33}}, "ground_state": {"method": "r²SCAN", "program": "our DFT code", "energy_above_hull_meV_per_atom": 27, "magnetic_order": "none"}, "notes_on_the_results": {"notes": ["Within 1.5 eV of the Fermi level the density of states, per eV and atom and averaged over about 0.1 eV, is highest (0.78) at −1.45 eV. Within 1.5 eV of the Fermi level it is lowest (0.24) at +0.35 eV."]}, "run_times": {"this_property": ["Our DFT code, r²SCAN single point with density of states, 2 runs (8 atoms, 8×8×8 k-mesh, 3,150-point k-mesh for the density of states): 30 to 62 s each on 16 vCPUs.", "Of these, the runs added for the analysis of the shells (methods run: r²SCAN) used 8.0 vCPU-minutes.", "Of these, the runs added for the analysis of the Fermi level (methods run: r²SCAN) used 17 vCPU-minutes.", "A calculation may also rest on runs that weren't added for it."]}}